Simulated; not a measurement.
{"formula": "BaZrO3", "space_group": "Pm-3m", "property": "the optical frequencies, with the atoms that move in each", "method": {"name": "lattice dynamics at Γ, starting from the crystal as relaxed in RPBE", "program": "our DFT code", "run_in": "RPBE", "as_run": ["Our DFT code calculated the vibrations at Γ by perturbation theory in RPBE, for the relaxed crystal."], "in_general": "The harmonic frequencies at the zone centre of the primitive cell are calculated in the ground state's own method and magnetic order, for a metal or an insulator. They leave out the longitudinal shift, anharmonicity and the rest of the zone, so they can't show that a crystal is stable. Against 15 or more crystals' measurements, r²SCAN's and HSE06's highest frequency was typically 2 or 3% off, more if soft. Our DFT code gives the force constants, or VASP the forces on displaced atoms, from which our own scripts take them. The scripts impose the crystal's symmetry and the acoustic sum rule, and find the modes."}, "notes": ["Our DFT code calculated the vibrations at Γ by perturbation theory in RPBE, for the relaxed crystal."], "structure": {"cell": {"a": 4.261}, "sites": [["Ba", "1a", 0, 0, 0], ["Zr", "1b", 0.5, 0.5, 0.5], ["O", "3c", 0, 0.5, 0.5]], "relaxed_in": "RPBE", "starting_structure": "a measured one from the Crystallography Open Database"}, "values": {"lowest_optical_vibration_at_Γ_in_cm⁻¹": 79, "highest_vibration_at_Γ_without_the_longitudinal_shift_in_cm⁻¹": 447}, "notes_on_the_results": {"notes": ["Optical vibrations at Γ in cm⁻¹, each with the element that has the largest share of its kinetic energy: 79 (×3, 52% O), 165 (×3, 60% Zr), 192 (×3, 100% O), 447 (×3, 100% O). In a polar crystal these are the transverse frequencies.", "Each element's frequency in cm⁻¹, if one of its atoms moved in every primitive cell, all in step, with the other atoms held, as a root mean square over sites and directions: Ba 74, Zr 130 and O 287. The root mean square of all the frequencies at Γ, with the three acoustic ones as zero, is 232 cm⁻¹."]}, "run_times": {"this_calculation": ["Our DFT code, RPBE DFPT Γ-point phonons with their ground state (5 atoms, 108 k-points): 9 s on 4 vCPUs (Intel Xeon)."]}}